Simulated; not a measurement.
{"film": "amorphous In–Sn–Zn oxide (In:Sn:Zn = 1:1:1)", "defect": "an oxygen vacancy", "series": "Oxygen vacancies in amorphous In–Sn–Zn oxide (In:Sn:Zn = 1:1:1), from site to site", "method": "Plane-wave PAW DFT in our DFT code, at the one k-point (¼, ¼, ¼) and at the film's own fixed lattice. r²SCAN found the structures, with the middle of a smooth cutoff at 330 eV in the searches and then at 540 eV. HSE06, DD-PBE0 and HISS are single points at those structures, at 510 eV. DD-PBE0 has 1/ε∞ = 0.256 of exact exchange, by the film's calculated ε∞, and HISS is a double range-separated hybrid. An even number of electrons was relaxed without spin, and then tested for a lower magnetic state in r²SCAN, but in the hybrids only at saddles with a narrow gap. \"HSE06, relaxed\" is no single point, but has each structure converged again in HSE06. At each charge DFT relaxed starting structures about the site, and for a full shell that stayed there a learned potential proposed more. The lowest form at the site was taken, which needn't be the lowest in the cell. Where hops were searched, it then settled, step by step, into any lower minimum that it reaches with its electrons kept, either over less than 0.2 eV or, if that minimum is no hop away, by a way no higher than its lowest hop. Values are for the settled form unless they say otherwise. A vacancy lies at that O site of the perfect film which is left over when all O are matched to those by the least movement, so it can move while trapped electrons stay on some of the same metals. An ionised one often settles at another site, and its main level then includes that move. Annealing, which wasn't done, would let an ionised one find lower sites and the glass close up further about it, and so raise its levels. Where no other start held two electrons, some moved metals or an O by 1 to 3 Å to make room for them, and how fast such a form arises is unknown. A formation energy has the Fermi level at the conduction edge, counts O from ½O₂ and H from ½H₂ at rest, and has Kumagai and Oba's correction for a charge's images. A level (q/q′) is the Fermi level at which those charges tie. Levels are counted from the same method's conduction edge in the perfect cell, with its atoms at rest, so a negative one is in the gap and a positive one in the band. That edge is at Γ, from a 2×2×2 mesh. Electrons that spread over more than a quarter of the atoms are the band's, and give no value. Atoms' shares and charges, lengths and harmonic wavenumbers are r²SCAN's. A free energy adds the ideal gas and three modes for each atom that comes or goes, and no other change in the film's vibrations or edges. To see whether the glass itself had relaxed, each full shell's form was undone, with any missing O put back in the best of up to 25 holes. A form one hop away wasn't, and may include such a gain. It's the end of one of the lowest few hops, and others may end lower. A metal counts as bonded to O and to H within 2.65 and 2.45 Å for In, 2.6 and 2.35 Å for Sn and 2.5 and 2.25 Å for Zn. A bond to O is broken or made if it passes that by 0.15 Å on both sides. Coordinates are in Å from the O, the vacant site, the H or the middle of two H.", "film's_making": "The film is modelled by 6 cubic and periodic cells of 150 atoms, with no surface and no hydrogen of their own. They're fully oxidised (In at +3, Sn at +4, Zn at +2), so no cation dopes them, and they have no carriers. A learned potential cooled each from a melt, at 30 K/ps from 1,900 to 700 K, at no pressure. Its cations began mixed at random, and cells so small can't show whether they would separate. 1 more of this film's cells was dropped for beginning to crystallise. r²SCAN relaxed the cells to zero pressure, though a cube keeps a shear stress, mostly of 1 to 2 GPa, and aged them: it put a vacancy (neutral, and +2) or a proton at each O, or a hydride beside each metal atom, relaxed, undid that and relaxed again, and kept forms that were over 0.04 eV lower with no O–O or metal–metal bond. A wider search can still find lower ones. A sputtered or ALD film isn't made so, and its structure may differ.", "known_errors": "A random sample of defects was repeated, across some tens of amorphous oxides of In or Sn with various other cations. At the same structures, 34 r²SCAN levels differed in VASP by 0.03 eV, and 70 formation energies by 0.05 (root mean squares; 2 and 4% of the gap). From each method's conduction edge, 136 levels lay on average 0.53 eV higher in r²SCAN than in the RPA with G₀W₀'s edge, and 0.38 higher in HSE06 (20 and 14% of G₀W₀'s gap). DD-PBE0's and HISS's differed from the RPA's by 2 and 4% of it (root mean squares), though their gaps are 19 and 23% wider. None of those was a one-electron level, or that of a hydroxyl's own search. The following tests are of the same methods in amorphous In–Ga–Zn oxides, and not in this film. At 34 sites r²SCAN's search was repeated with twice the effort and another seed. Of their 60 forms, 49 kept their energy within 0.05 eV. Seven came out lower, by up to 0.4 eV (about 30% of r²SCAN's gap), and four higher, by up to 0.75. Forms in five compositions were relaxed again in cells eight times as large, in r²SCAN at the lower cutoff and with no new search. Some bare vacancies then gave their electrons to the band, and fell by 0.4 to 1.5 eV (30% of r²SCAN's gap or more), so the small cell can hold forms that a film wouldn't. They were all three neutral ones whose filled level lay within 0.3 eV of the conduction edge, three of 13 from there to 0.7, and seven of nine at +1 within 0.6, but none of 13 deeper forms. With electrons kept at the defect, 39 levels moved by 0.05 eV (root mean square; 4% of that gap), and 81 formation energies by 0.06, but 20 others, in which more than five atoms move over 0.5 Å, by 0.18 (15%). Where the ionised vacancy barely stays at its site, how far it settles depends on the search. ", "lab_check": "Nothing that this method gives for defects in this film has been checked against measurements. Against six measured amorphous oxides with Sn or Mg, HSE06's gaps were on average 31% too narrow, and HISS's and DD-PBE0's 12 and 15% off (root mean squares). What follows is of the same method in oxides of In, Ga and Zn alone. We found no measured thermodynamic level or formation energy of this defect in an amorphous film, so those and their trends with composition are unchecked. In crystalline ZnO, each method makes the vacancy deep, with no stable +1 charge, as is observed. Its filled level's depth there was 32% (1.0 eV) less than its absorption peak's energy in HSE06, which misses our bar of 0.8 eV, and 9 to 11% less in DD-PBE0 and HISS. With no bar set, 53 neutral vacancies' filled levels in amorphous InGaZnO₄ were compared with the mean optical depths of states in two sorts of transistor, which were put down to vacancies only by comparison with DFT. On average HSE06's were 17 and 31% too shallow, DD-PBE0's 36 and 13% too deep, and HISS's within 15%. HSE06's gap of amorphous InGaZnO₄ is 21% under measured ones, and DD-PBE0's and HISS's are 8 to 9% over.", "cell": {"atoms": "In20 Sn20 Zn20 O90", "side_Å": 12.37, "film's_density_g/cm³": 6.49}, "site": "cell 1, site 113 (Sn3), an O that was chosen at random, apart from its cell's others, but its defect then led to a lower form of the cell, in which it needn't be a typical one", "that_O_in_the_perfect_film": {"its_metals_(and_how_many_O_each_has)": "Sn at 2.07 Å (6 O), Sn at 2.18 Å (6 O), Sn at 2.22 Å (6 O)", "Bader_charge_e": -1.31, "electron's_potential_energy_over_the_mean_at_O_eV": -0.27, "atoms_within_3.5_Å_xyz": "O 0.00 0.00 0.00; Sn 0.56 -1.39 -1.43; Sn 2.01 0.02 0.83; Sn -1.02 -0.89 1.76; Zn 0.02 2.57 -0.23; O 1.35 1.93 1.28; O 0.88 -0.81 2.41; O -2.62 -0.51 0.64; O 2.28 -1.54 -0.37; Zn -2.45 -0.30 -1.31; O -0.33 -2.87 -0.29; O 1.51 0.18 -2.48; O -1.15 -1.33 -2.56; O -1.10 1.24 2.74"}, "cell's_gap_eV": {"r²SCAN": 1.18, "HSE06": 2.24, "DD-PBE0": 2.99, "HISS": 3.17, "HSE06, relaxed": 2.31}, "calculated_static_permittivity_in_the_correction": 15.0, "charges": [{"charge": "+2", "starting_structures": "27, of which 8 went to another place or bonding", "has_settled_at_another_O_site": {"its_metals_(and_how_many_O_each_has)": "Zn at 1.97 Å (4 O), Sn at 1.99 Å (6 O), Zn at 2.06 Å (4 O)", "Bader_charge_e": -1.27, "electron's_potential_energy_over_the_mean_at_O_eV": -0.02}, "from_the_chosen_site_Å": 2.74, "film's_change": {"furthest_move": "O by 1.80 Å", "move_over_0.5_Å": "4 O, 1 Sn and 1 Zn", "bonds_broken": "2 In–O, 2 Sn–O and 2 Zn–O", "bonds_made": "1 In–O, 3 Sn–O and 2 Zn–O"}, "atoms_within_3.5_Å_xyz": "O 1.61 0.20 -0.75; Sn 1.48 -1.06 0.86; Zn 0.10 0.19 -2.03; O -0.30 -2.17 0.43; O 0.36 -0.47 2.44; Zn -1.56 -0.25 2.21; Zn -1.95 -1.86 -0.51; O -1.55 -0.85 -2.14; O -2.76 -0.42 0.68; O -0.26 2.05 -2.46; In -0.39 2.93 1.33; Zn -2.96 1.51 0.29; O -1.84 1.72 2.30; O 2.32 -2.37 -0.80; O -1.73 3.01 -0.28", "formation_energy_eV": {"r²SCAN": 2.11, "HSE06": 2.1, "DD-PBE0": 2.77, "HISS": 3.13, "HSE06, relaxed": 2.19}, "of_which_the_images'_correction_in_r²SCAN_eV": 0.28, "a_lower_form_one_hop_away": {"hop": "the vacancy moves", "barrier_in_r²SCAN_eV": 0.34, "formation_energy_eV": {"r²SCAN": 1.84, "HSE06": 1.91, "DD-PBE0": 2.58, "HISS": 2.99, "HSE06, relaxed": 1.99}}, "formation_energy_at_the_chosen_site,_before_it_settles_eV": {"r²SCAN": 3.17, "HSE06": 3.19, "DD-PBE0": 3.86, "HISS": 4.21, "HSE06, relaxed": 3.27}}, {"charge": "+1", "starting_structures": "6, of which 3 gave electrons to the conduction band", "trapped_electrons": {"of_the_highest_filled_level": "Sn with 5 O has 18% (and gains 0.43 e), Sn with 5 O has 5% (and gains 0.15 e)", "closest_of_those_metals": "Sn–Sn at 3.03 Å, against 3.03 in the perfect film"}, "film's_change": {"furthest_move": "O by 1.15 Å", "move_over_0.5_Å": "3 O, 1 Zn and 1 Sn", "bonds_broken": "1 In–O, 2 Sn–O and 1 Zn–O", "bonds_made": "1 In–O, 2 Sn–O and 2 Zn–O"}, "trapped_electrons'_Kohn–Sham_level_eV": {"r²SCAN": 0.0, "HSE06": -0.35, "DD-PBE0": -1.02, "HISS": -0.81, "HSE06, relaxed": -0.5}, "formation_energy_eV": {"r²SCAN": 3.22, "HSE06": 3.24, "DD-PBE0": 3.61, "HISS": 4.12, "HSE06, relaxed": 3.3}, "of_which_the_images'_correction_in_r²SCAN_eV": 0.03}, {"charge": "0", "starting_structures": "39, of which 4 gave electrons to the conduction band", "trapped_electrons": {"of_the_highest_filled_level": "Sn with 5 O has 21% (and gains 0.81 e), Sn with 5 O has 8% (and gains 0.28 e)", "closest_of_those_metals": "Sn–Sn at 2.77 Å, against 3.03 in the perfect film"}, "film's_change": {"furthest_move": "O by 1.13 Å", "move_over_0.5_Å": "2 O, 1 Zn and 1 Sn", "bonds_broken": "2 Sn–O and 1 Zn–O", "bonds_made": "1 In–O, 2 Sn–O and 3 Zn–O"}, "atoms_within_3.5_Å_xyz": "Sn 0.61 -1.10 -1.38; Sn 1.93 0.04 0.77; O -2.09 0.09 0.65; O 0.65 -0.91 2.14; O 1.09 1.87 1.20; Sn -1.31 -1.52 1.56; O -0.38 -2.67 -0.08; Zn 0.03 2.70 -0.29; Zn -2.60 -0.25 -1.19; O 2.53 -1.51 -0.40; O 1.63 0.36 -2.55; O -1.16 -1.38 -2.53", "trapped_electrons'_Kohn–Sham_level_eV": {"r²SCAN": -0.13, "HSE06": -0.59, "DD-PBE0": -1.27, "HISS": -1.05, "HSE06, relaxed": -0.71}, "formation_energy_eV": {"r²SCAN": 3.44, "HSE06": 3.29, "DD-PBE0": 3.33, "HISS": 3.87, "HSE06, relaxed": 3.29}}], "level_(+2/0)_from_the_conduction_edge_eV": {"r²SCAN": 0.66, "HSE06": 0.6, "DD-PBE0": 0.28, "HISS": 0.37, "HSE06, relaxed": 0.55}, "that_level_with_the_lower_forms_one_hop_away_eV": {"r²SCAN": 0.8, "HSE06": 0.69, "DD-PBE0": 0.37, "HISS": 0.44, "HSE06, relaxed": 0.65}, "stable_charge_at_the_conduction_edge,_before_any_hop": {"r²SCAN": "+2", "HSE06": "+2", "DD-PBE0": "+2", "HISS": "+2", "HSE06, relaxed": "+2"}, "those_methods_agree_on_it": true, "levels_with_every_charge_at_the_chosen_site_eV": {"(+2/0)": {"r²SCAN": 0.13, "HSE06": 0.05, "DD-PBE0": -0.27, "HISS": -0.17, "HSE06, relaxed": 0.01}, "(+2/+1)": {"r²SCAN": 0.05, "HSE06": 0.05, "DD-PBE0": -0.26, "HISS": -0.08, "HSE06, relaxed": 0.03}, "(+1/0)": {"r²SCAN": 0.21, "HSE06": 0.05, "DD-PBE0": -0.28, "HISS": -0.26, "HSE06, relaxed": 0.0}}, "correlation_energy_U_there,_the_second_electron's_level_less_the_first's_eV": {"r²SCAN": 0.17, "HSE06": 0.0, "DD-PBE0": -0.02, "HISS": -0.17, "HSE06, relaxed": -0.03}, "notes": ["Adding this defect and undoing it lowered the cell by 0.19 eV in r²SCAN, so the search began again from the lower cell, in which the chosen O may have moved, and all values are counted from that.", "At charge +1, in r²SCAN, HSE06 and relaxed HSE06, the highest filled level lies over the conduction edge or within 0.6 eV of it, so in a larger cell the band may take its electrons.", "At charge 0, in r²SCAN, the highest filled level lies over the conduction edge or within 0.3 eV of it, so in a larger cell the band may take its electrons."], "note_on_the_runs": "A run of rough relaxations has up to four, with the time of all and the steps of the longest.", "run_times": ["rough r²SCAN relaxations of a search, in our DFT code, 78 runs (149 to 150 atoms): 51 to 4,123 s each on 4 vCPUs (AMD EPYC, Intel Xeon).", "relaxations with a learned potential, and not DFT, 4 runs (149 atoms): 6 to 7 s each on one shared H100.", "r²SCAN relaxation and single point, in our DFT code, 8 runs (149 to 150 atoms): 139 to 1,128 s each on 8 vCPUs (AMD EPYC, Intel Xeon).", "single points in HSE06, DD-PBE0, HISS, with the search for lower states, in our DFT code, 5 runs (149 to 150 atoms): 39 to 116 s each on one H100.", "HSE06 relaxation and single point, in our DFT code, 5 runs (149 to 150 atoms): 20 to 59 s each on one H100.", "the molecule O₂ in each method, in our DFT code (2 atoms): 66 s on one H200.", "r²SCAN force constants by finite differences, in our DFT code (150 atoms): 208 s on 8 vCPUs (AMD EPYC).", "single points in r²SCAN, HSE06, DD-PBE0, HISS, with the search for lower states, in our DFT code (150 atoms): 116 s on one H100.", "single points in HSE06, with the search for lower states, in our DFT code (150 atoms): 34 s on one H100."]}